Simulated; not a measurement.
{"formula": "MnGeO3", "space_group": "Pbca", "property": "sound speeds, the Debye temperature, and rough estimates of the thermal conductivity", "method": {"name": "Christoffel's equation for sound, starting from the crystal as relaxed in PBE+U (U = 3.9 eV on Mn)", "program": "dft", "run_in": "PBE+U", "by_quantity": ["Debye temperature, longitudinal speed of sound, transverse speed of sound: PBE+U, from the elastic constants"], "in_general": "The elastic constants, from strained cells in the ground state's own method, give the speeds and the Debye temperature. Cahill's model gives the conductivity of a glass, and Slack's formula a rough one for the crystal, with no scattering calculated and the anharmonicity guessed from Poisson's ratio. In our test on 51 measured crystals, with r²SCAN's elastic constants, Slack's was typically off by a factor of 2.6, either way. The ground state's own program gives the stresses. Our own scripts fit the elastic constants to them, and apply the published formulas."}, "structure": {"cell": {"a": 5.571, "b": 19.595, "c": 9.443}, "sites": [["Mn", "8c", 0.136, 0.1236, 0.1515], ["Mn", "8c", 0.145, 0.1227, 0.5161], ["Ge", "8c", 0.0419, 0.7294, 0.6581], ["Ge", "8c", 0.2037, 0.0266, 0.8367], ["O", "8c", 0.029, 0.6809, 0.1607], ["O", "8c", 0.0509, 0.6896, 0.4929], ["O", "8c", 0.1076, 0.554, 0.6883], ["O", "8c", 0.1803, 0.5685, 0.984], ["O", "8c", 0.175, 0.1943, 0.7219], ["O", "8c", 0.2003, 0.5636, 0.3396]], "relaxed_in": "PBE+U (U = 3.9 eV on Mn)", "starting_structure": "a calculated one from the Materials Project"}, "values": {"longitudinal_sound_speed_of_a_polycrystal_in_km/s": 5.47, "shear_sound_speed_of_a_polycrystal_in_km/s": 2.96, "Debye_mean_of_the_sound_speeds_in_km/s": 3.3, "highest_sound_speed_in_any_direction_in_km/s": 5.72, "lowest_sound_speed_in_any_direction_in_km/s": 2.62, "acoustic_impedance_of_a_polycrystal_in_MRayl": 24.7, "Debye_temperature_from_the_elastic_constants_in_K": 419, "least_lattice_thermal_conductivity_at_300_K_by_Cahill's_model_in_W/(m_K)": 1.01, "lattice_thermal_conductivity_at_300_K_by_Slack's_formula_in_W/(m_K)": 1.1}, "notes_on_the_results": {"notes": ["Sound, from the elastic constants by the DFT code's PBE+U: in a polycrystal 5.47 km/s lengthwise and 2.96 in shear, from a bulk modulus of 82.5 GPa, a shear modulus of 39.6 GPa and a density of 4.52 g/cm³. Its acoustic impedance is 24.7 MRayl.", "The three waves' speeds in km/s are 5.61, 3.04 and 3.00 along a; 5.72, 3.06 and 3.00 along b; 4.93, 3.06 and 3.04 along c. Over all directions they range from 2.62 to 5.72.", "Debye temperature: 419 K, from a mean speed of 3.30 km/s, which is over the single crystal's directions and weights the slowest waves most.", "Cahill's model gives 1.01 W/(m K) at 300 K for the conductivity that its lattice would have as a glass, which is roughly the least that it could have.", "Slack's formula gives 1.1 W/(m K) at 300 K, for 80 atoms in the primitive cell and a Grüneisen parameter of 1.73, which is only guessed from Poisson's ratio, 0.29. No scattering of phonons was calculated."]}, "run_times": {"this_calculation": ["PBE+U relaxation in a fixed cell for the elastic constants, 7 runs (80 atoms, 24 k-points, spin-polarised): from 1.8 min (1 step) to 18 min (5 steps) on 16 vCPUs, summing to 65 min."]}}